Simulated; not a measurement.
{"formula": "BiO2", "space_group": "P4_2/mnm", "property": "orbital make-up of the electronic states", "method": {"name": "r²SCAN, with Löwdin's projections of the states", "program": "our DFT code", "known_error": "In our tests on 61 crystals, our DFT code and VASP agreed within 0.05 eV on a centre and 1 point on a share nine times in ten, but another choice of orbitals often changes a share by 10 to 60% of itself, and typically moves a centre by 0.1 eV, or by 0.3 for an early metal's d and 0.7 for a metal's p."}, "notes": ["Our DFT code projects the states on free atoms' orbitals, made orthogonal by Löwdin's method, and our own script averages over energy, so counts and shares are approximate.", "A shell's centre is the mean energy of the middle 80% of its filled states, over all its element's atoms, and its marks are the means around their 10% and 90% points. Its count includes its share of the bonds, so a formally empty shell has one too.", "What a shell has below the lowest energy that is counted, as in the 2s bands of N, O and F, is left out, so its count can be short.", "Energies are from the Fermi level, and states are counted down to −12 eV, or −17 for Bi 6s. A shell may have gaps between its marks, so its centre is a mean and needn't be a level. Weight in a distant band can pull a mark far out, and the centre too.", "Densities of states are of both spins, and are converged to about 5%, except beside narrow peaks and in dips. Those at the Fermi level are averaged over about 0.1 eV, so beside a steep edge they take in its tail.", "The rest of the states lies in shells that aren't named, such as most elements' outer s, or in no orbital, as between the atoms.", "These states are calculated without spin–orbit coupling, which would split Bi 6p."], "caution": "The crystal's structure or ground state is in some doubt; see the notes after the results.", "values": {"filled_shells": {"Bi 6s": {"electrons_per_atom": 1.5, "centre_eV": -9.16, "lower_mark_eV": -11.0, "upper_mark_eV": -1.1}, "Bi 6p": {"electrons_per_atom": 1.2, "centre_eV": -4.89, "lower_mark_eV": -6.1, "upper_mark_eV": -3.2}, "O 2p": {"electrons_per_atom": 4.9, "centre_eV": -3.41, "lower_mark_eV": -6.7, "upper_mark_eV": -1.7}}, "states_at_the_fermi_level_per_eV_per_atom": 0.35, "mean_states_per_eV_per_atom_in_ranges_from_the_fermi_level": {"−1.5 to 0 eV": 0.2, "−0.3 to 0 eV": 0.4, "0 to 0.3 eV": 0.34, "0 to 1.5 eV": 0.22}, "shares_at_the_fermi_level_percent": {"O 2p": 64, "Bi 6s": 26, "Bi 6p": 5, "the rest": 5}, "states_at_the_fermi_level_per_eV_per_atom_of_its_element": {"Bi 6s": 0.27, "Bi 6p": 0.053, "O 2p": 0.33}}, "structure": {"cell": {"a": 5.105, "c": 3.53}, "sites": [["Bi", "2a", 0, 0, 0], ["O", "4f", 0.3072, 0.3072, 0]], "relaxed_in": "r²SCAN", "starting_structure": "a calculated one from the Materials Project"}, "ground_state": {"method": "r²SCAN", "program": "our DFT code", "energy_above_hull_meV_per_atom": 96, "magnetic_order": "none"}, "notes_on_the_results": {"notes": ["Within 1.5 eV of the Fermi level the density of states, per eV and atom and averaged over about 0.1 eV, is highest (0.41) at −0.25 eV. It stays above half of that from −0.53 to +0.97 eV. Within 1.5 eV of the Fermi level it is lowest (0.000) at the upper end of that range.", "The remaining notes are on the crystal's structure and ground state.", "The crystal's relaxation began in space group Imma with 12 atoms in the primitive cell, and ended within 0.03 Å of the higher symmetry of space group P4_2/mnm.", "The crystal lies 96 meV per atom above another structure of this formula, a measured one (COD 9009765) in space group C2/c.", "By the formula's charges, its Bi has a partly filled s shell, so in the real crystal those ions may split into two valences and open a gap. In our tests BaBiO₃, SrBiO₃ and BiO₂ were metals with one Bi site, but had gaps in lower forms with two."]}, "run_times": {"this_property": ["Our DFT code, r²SCAN single point with density of states (6 atoms, 490 k-points, 3,211-point k-mesh for the density of states): 19 s on 4 vCPUs (AMD EPYC)."]}}